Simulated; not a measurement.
{"formula": "LaTiGe3", "space_group": "P6_3/mmc", "property": "relaxed structure and formation energy", "method": {"name": "r²SCAN", "program": "dft", "known_error": "On alloys and other crystals with few anions or none in our tests, it missed measured formation enthalpies by 0.05 eV per atom and volumes by 1.5% on average."}, "notes": ["A learned potential took the relaxation's first steps, and DFT finished it. No distortion of lower symmetry was looked for, except any that an order of spins or orbitals brings, so the crystal may be unstable against one.", "The hull is built from a list of measured and predicted phases of these elements, in the same method. Most of those were relaxed by a learned potential and then loosely by DFT, which in a few left the potential's cell as it was.", "In our tests the cohesive energies of 22 transition metals missed by 0.4 eV per atom on average, and a compound carries its elements' errors in proportion.", "The states at the Fermi level are averaged over about 0.1 eV.", "Our list of phases has no other structure of this formula, so none was compared."], "structure": {"cell": {"a": 6.299, "c": 5.946}, "sites": [["La", "2c", "1/3", "2/3", 0.25], ["Ti", "2a", 0, 0, 0], ["Ge", "6h", 0.8024, 0.6048, 0.25]], "relaxed_in": "r²SCAN", "before_relaxation": {"source": "a calculated one from the Materials Project", "space_group": "P6_3/mmc", "cell": {"a": 6.298, "c": 5.94}, "sites": [["La", "2c", "1/3", "2/3", 0.25], ["Ti", "2a", 0, 0, 0], ["Ge", "6h", 0.8023, 0.6046, 0.25]]}}, "values": {"formation_energy_eV_per_atom": -0.778, "energy_above_hull_meV_per_atom": 0, "cohesive_energy_eV_per_atom": 4.83, "band_gap_eV": 0.0, "states_at_fermi_level_per_eV_per_atom": 0.25, "unenhanced_sommerfeld_coefficient_mJ_per_K2_per_mol_of_atoms": 0.59, "density_g_per_cm3": 6.58, "volume_Å3_per_atom": 20.43, "magnetic_order": "none", "dimensions_of_bonding": 3, "is_polar": false, "nearest_neighbours_Å": {"Ge–Ge": 2.56, "Ti–Ge": 2.62, "La–Ge": 3.17}, "neighbours": {"La": "12 Ge (6 at 3.17 and 6 at 3.32 Å) [distorted anticuboctahedron]", "Ti": "6 Ge at 2.62 Å and 2 Ti at 2.97 Å", "Ge": "2 Ge at 2.56 Å, 2 Ti at 2.62 Å and 4 La (2 at 3.17 and 2 at 3.32 Å)"}, "shortest_distances_of_other_pairs_Å": {"La–Ti": 3.93}, "lowest_mixture_of_other_formulas": [{"formula": "La6Ge11", "space_group": "P2_1/c", "share_of_atoms": 0.567, "formation_energy_eV_per_atom": -0.808, "structure_is_from": "the Materials Project"}, {"formula": "Ti5Ge4", "space_group": "Pnma", "share_of_atoms": 0.36, "formation_energy_eV_per_atom": -0.737, "structure_is_from": "the Materials Project"}, {"formula": "Ge", "share_of_atoms": 0.073}], "energy_above_that_mixture_meV_per_atom": -55}, "notes_on_the_results": {"notes": ["The formation energy is relative to double hcp La, ω-Ti (lower in r²SCAN than its usual form) and diamond Ge.", "The relaxed crystal is itself among the listed phases, one from the Materials Project, and the Materials Project or the COD lists a sample in its space group.", "No lower state came from starting with parallel spins.", "Its electrons could fill whole bands, but these overlap the next by at least 1.07 eV."]}, "run_times": {"relaxation_and_ground_state": ["r²SCAN single point, 5 runs (10 atoms): from 15 s (6×6×6 k-mesh, light settings) to 72 s (6×6×6 k-mesh, spin-polarised, light settings) on 4 vCPUs, summing to 2.5 min.", "r²SCAN relaxation (10 atoms, 252 k-points, 4 steps): 9 s on 16 vCPUs (AMD EPYC).", "r²SCAN single point with band energies (10 atoms, 7×7×7 k-mesh, bands at 120 k-points): 14 s on 16 vCPUs (AMD EPYC).", "Together these used 16 vCPU-minutes."]}}